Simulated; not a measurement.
{"formula": "SrSc2S4", "space_group": "Pnma", "property": "effective masses", "method": {"name": "r²SCAN without spin–orbit coupling or phonons, as the bare bands' conductivity masses, averaged over each edge's carriers at 300 K", "program": "The DFT code and BoltzTraP2 26.3.1", "known_error": "In our tests against HSE06 with spin–orbit coupling, r²SCAN's mean masses were 8% off for the electrons of 12 semiconductors and 13% off for the holes of nine, which were mostly too light."}, "notes": ["A carrier's mass is the harmonic mean over directions.", "The distance to the next band is the least at one k-point, among the states within 0.1 eV of the edge.", "The remaining notes are on the crystal's structure and ground state.", "The gap in r²SCAN is typically 20 to 30% too narrow, by our tests."], "values": {"electron_mass_mₑ": 0.67, "electron_masses_by_direction_mₑ": {"along b": 0.36, "along c": 0.97, "along a": 1.5}, "electron_density_of_states_mass_mₑ": 0.78, "effective_density_of_conduction_states_at_300_K_per_cm3": 1.7e+19, "conduction_bottom_at": "Γ", "distance_to_the_next_conduction_band_eV": 0.18, "hole_mass_mₑ": 0.81, "hole_masses_by_direction_mₑ": {"along a": 0.39, "along c": 1.4, "along b": 2.4}, "hole_density_of_states_mass_mₑ": 1.2, "effective_density_of_valence_states_at_300_K_per_cm3": 3.5e+19, "valence_top_at": "Γ", "distance_to_the_next_valence_band_eV": 0.08}, "structure": {"cell": {"a": 11.692, "b": 3.793, "c": 13.707}, "sites": [["Sr", "4c", 0.2392, 0.25, 0.1661], ["Sc", "4c", 0.0598, 0.25, 0.3903], ["Sc", "4c", 0.0811, 0.25, 0.9014], ["S", "4c", 0.0863, 0.25, 0.5747], ["S", "4c", 0.2964, 0.25, 0.8398], ["S", "4c", 0.3777, 0.25, 0.5269], ["S", "4c", 0.4721, 0.25, 0.2844]], "relaxed_in": "r²SCAN", "starting_structure": "a measured one from the Crystallography Open Database"}, "ground_state": {"method": "r²SCAN", "program": "dft", "energy_above_hull_meV_per_atom": 0, "magnetic_order": "none"}, "run_times": {"this_property": ["r²SCAN single point with band energies, 6 runs (28 atoms, 20 k-points): from 14 s (bands at 28 k-points) to 53 s (bands at 320 k-points) on 16 vCPUs (AMD EPYC), summing to 3.5 min.", "r²SCAN single point with band energies (28 atoms, 20 k-points, bands at 1 k-point): 34 s on 4 vCPUs (Intel Xeon).", "BoltzTraP2, band interpolation and Boltzmann transport (28 atoms, 10 bands, 468 irreducible k-points): 14 s on 4 vCPUs (AMD EPYC).", "Together these used 60 vCPU-minutes."]}}